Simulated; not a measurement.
{"formula": "MnSn2TeO8", "space_group": "Cmmm", "property": "altermagnetism and spin splitting", "method": {"name": "r²SCAN+U (U = 1.7 eV on Mn)", "program": "dft", "known_error": "Its classing of a given order agreed with a second analysis for all 137 antiferromagnets in our tests, so it is as sure as the calculated order and structure."}, "notes": ["These values belong to the calculated collinear order, which may well not be the real one, and another order would have others.", "In the calculated order, spins are opposed in all of the Mn–Mn pairs at 4.72 Å and in none at 6.42 Å. The real crystal's pattern can be another.", "The values leave out spin–orbit coupling.", "The remaining notes are on the crystal's structure and ground state.", "r²SCAN+U can choose the wrong magnetic order, or give one to a crystal that really has none."], "caution": "The crystal's structure or ground state is in some doubt; see the notes after the results.", "values": {"is_altermagnet": false, "largest_spin_moment_within_a_sphere_μB": 4.08}, "structure": {"cell": {"a": 6.674, "b": 6.681, "c": 6.418}, "sites": [["Mn", "2a", 0, 0, 0], ["Sn", "4l", 0, 0.5, 0.2448], ["Te", "2d", 0, 0, 0.5], ["O", "4g", 0.3073, 0, 0], ["O", "4h", 0.2972, 0, 0.5], ["O", "8n", 0, 0.1909, 0.2769]], "relaxed_in": "r²SCAN+U (U = 1.7 eV on Mn)", "starting_structure": "a calculated one from the Alexandria database"}, "ground_state": {"method": "r²SCAN+U", "program": "dft", "energy_above_hull_meV_per_atom": 50, "magnetic_order": "antiferromagnetic", "kind_of_order_is_decided_in_this_method": false}, "notes_on_the_results": {"notes": ["It isn't an altermagnet, since a translation takes one spin's atoms to the other's, which makes the two spins' bands the same at every k-point. None of the orders that were searched is one.", "The remaining notes are on the crystal's structure and ground state.", "The magnetic order is undecided, since the lowest states are too close to rank with confidence.", "The crystal comes out as a metal with its U, which suits insulators: a U favours moments, and an order of charges or orbitals that would open a gap can be missed."]}}